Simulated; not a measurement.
{"material": "amorphous Al₇₉Si₁₆Ti₅ oxide", "nominal_atomic_percent": {"Al": 30.33, "O": 61.61, "Si": 6.14, "Ti": 1.92}, "how_its_cells_were_made": "The learned potential PET-MAD-S 1.6 cooled 6 melts of about 99 atoms (starting temperature 3000 to 3600 K) at 66 to 79 K/ps, with its pressure corrected to DFT's, to 45% of their starting temperature, and then to 300 K in a few ps. VASP, in r²SCAN+rVV10 without spin, then relaxed each glass's atoms and volume at 0 K. Springs kept the hot anions from pairing. So fast a quench leaves more disorder than a real glass has, and the composition may really crystallise or unmix.", "cell": "Number 2 of 6. One cell's values scatter about the glass's.", "atoms_in_the_cell": {"Al": 30, "O": 61, "Si": 6, "Ti": 2}, "structure": {"method": "A learned potential's quench, last relaxed in r²SCAN+rVV10 by our DFT code.", "cubic_cell_side_angstrom": 10.377, "positions_angstrom": {"Al": [[1.65, 8.88, 9.52], [3.32, 0.91, 0.79], [3.81, 0.23, 3.77], [0.03, 8.72, 3.82], [9.69, 3.86, 8.88], [6.92, 0.96, 4.3], [5.3, 2.47, 9.8], [0.91, 4.84, 6.37], [5.23, 8.38, 4.11], [7.03, 7.78, 10.15], [9.72, 6.76, 8.74], [9.32, 9.63, 8.51], [3.32, 9.49, 6.44], [8.94, 6.14, 5.33], [2.21, 2.9, 2.69], [8.96, 6.53, 2.15], [0.25, 1.13, 0.23], [4.47, 5.26, 2.61], [3.94, 3.66, 5.23], [6.84, 5.02, 0.21], [8.69, 1.48, 6.44], [9.77, 1.33, 3.36], [7.98, 2.23, 9.23], [4.53, 9.65, 8.85], [9.79, 4.28, 3.36], [0.71, 7.54, 6.56], [2.72, 3.3, 10.16], [3.73, 6.57, 6.5], [6.69, 0.13, 10.2], [0.95, 0.16, 5.91]], "O": [[4.26, 8.08, 5.7], [3.05, 1.28, 2.57], [8.52, 5.77, 3.62], [7.25, 9.23, 1.0], [5.64, 6.5, 10.29], [8.74, 1.92, 4.74], [6.02, 4.5, 1.85], [9.91, 7.67, 5.18], [1.63, 8.93, 6.16], [5.44, 4.29, 9.53], [5.22, 6.4, 3.81], [4.7, 0.07, 7.24], [9.71, 2.42, 9.91], [8.75, 2.75, 7.63], [10.15, 0.74, 1.79], [0.59, 2.84, 3.38], [0.04, 5.42, 9.69], [8.43, 3.45, 2.53], [4.68, 5.17, 5.86], [6.06, 2.1, 8.22], [8.08, 0.1, 3.27], [2.34, 3.62, 6.01], [1.46, 1.32, 7.11], [3.26, 6.29, 1.86], [0.84, 3.81, 7.86], [3.54, 3.95, 3.51], [0.09, 5.56, 2.08], [1.51, 7.45, 0.31], [0.22, 0.01, 4.31], [1.83, 3.89, 1.25], [9.63, 10.37, 6.87], [0.51, 8.0, 8.28], [1.99, 6.27, 6.36], [3.02, 5.13, 9.87], [3.98, 8.96, 2.93], [1.91, 1.67, 0.0], [4.77, 2.31, 5.83], [2.85, 0.32, 5.19], [4.09, 2.66, 0.68], [9.83, 6.04, 7.1], [10.17, 4.76, 5.05], [8.05, 0.37, 9.06], [5.45, 10.23, 4.36], [2.75, 9.55, 0.58], [9.23, 8.28, 2.49], [3.01, 9.04, 8.33], [6.82, 8.19, 3.39], [3.24, 2.87, 8.47], [6.82, 1.91, 0.21], [7.21, 6.27, 5.85], [6.2, 2.04, 3.11], [8.48, 7.97, 9.03], [7.9, 6.46, 0.77], [6.98, 0.94, 6.14], [1.45, 8.09, 3.08], [6.45, 4.15, 4.36], [8.01, 4.21, 9.54], [4.32, 6.51, 8.1], [4.77, 0.55, 10.06], [6.03, 8.97, 9.29], [0.28, 10.02, 9.63]], "Si": [[4.52, 5.64, 9.4], [7.79, 9.1, 2.54], [2.05, 2.74, 7.41], [5.58, 1.4, 6.86], [6.08, 5.58, 4.99], [6.87, 3.47, 2.91]], "Ti": [[1.36, 5.64, 0.7], [2.68, 8.09, 1.87]]}}, "density": {"method": "The volume that VASP's r²SCAN+rVV10 gave after the learned potential's quench.", "known_error": "It was 4% from the measured density (root mean square) in 45 oxide glasses and dense films.", "g_per_cm3": 3.05}, "thermal_conductivity": {"method": "Calculated by the harmonic theory of Allen and Feldman, in r²SCAN+rVV10 without spin, by our plane-wave PAW DFT code. That relaxed the cell's atoms again at its volume, to 0.003 eV/Å, and found its force constants by perturbation theory, at 500 eV and Γ. They were interpolated to 4×4×4 wavevectors, with the long-ranged forces of the Born charges. A mode's diffusivity sums its couplings to the others by the heat flux, and we gave that sum's delta function a Gaussian's standard deviation of 1.5 meV, which is four spacings of the lower half of the modes. The modes have Bose–Einstein statistics, and the structure is frozen at every temperature. Anharmonicity, the long free paths of sound waves, any electrons' heat and a film's interfaces are left out.", "known_error": "It usually reads low, and it failed its check on films. For about 55 bulk oxide glasses at room temperature, it gave a median 0.8 of the measured value, and 0.65 to 1.1 for eight in ten. About a quarter of those were measured as diffusivities, which we multiplied by our own heat capacities. For 19 oxide and nitride films the median was 0.8 too, but that range was 0.5 to 1.6, and it predicted the changes between one laboratory's films no better than assuming none. In–Zn and In–Ga–Zn oxides read 0.45 to 0.75, and no oxide of Hf or Zr could be checked. Other temperatures are nearly unchecked, and the cold values can be much lower still, as Si₃N₄'s was at 100 K.", "cautions": ["Some of these results are doubtful; see the notes after them."], "at_300_k_w_per_m_k": 1.37, "along_x_y_and_z_at_300_k_w_per_m_k": [1.43, 1.41, 1.26], "by_temperature_w_per_m_k": {"100 K": 0.527, "150 K": 0.833, "200 K": 1.07, "250 K": 1.24, "300 K": 1.37, "400 K": 1.53, "500 K": 1.63, "600 K": 1.69}, "notes_on_the_results": {"cautions": ["In this cell, halving or doubling the Gaussian changes the value at 100 K by 10%."]}}, "dielectric_response": {"method": "Perturbation theory in r²SCAN+rVV10 by our DFT code, on a shifted 2×2×2 mesh, with the ions' part from the harmonic modes at Γ. One soft mode can dominate that part in a cell.", "known_error": "These weren't themselves checked against measurements. In 356 oxide cells both constants were a median 2% above those of a method in VASP, whose static constant erred by about 25% against measured oxides. That one was 1.6 to 1.8 times too high for five of nine films with much La or Zr, and only 0.4 to 0.6 of the four highest measured constants, those of Nb₂O₅, SrTa₂O₆, LaLuO₃ and a bismuth borate.", "electronic_dielectric_constant": 2.83, "static_dielectric_constant": 7.85, "mean_born_charges_e": {"Al": 2.83, "O": -1.84, "Si": 3.21, "Ti": 4.12}}, "run_times": ["r²SCAN+rVV10 relaxation, perturbation theory with a field and Allen–Feldman sums in our DFT code (99 atoms): 267 s on 16 vCPUs (AMD EPYC)."]}